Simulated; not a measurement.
{"material": "amorphous SiO₂/largely crystalline HfO₂ with an oxide layer of 75% Ba and 25% Sr", "family": "dipole layers between amorphous silica and largely crystalline hafnia", "design": {"dopant": "Sr", "codopant": "Ba", "share": 75}, "added_cations_1e14_per_cm2": {"Ba": 5.44, "Sr": 1.81}, "method": "Learned potentials made this structure. NEP89 quenched the two films, and PET-MAD relaxed them, and then, with every mass set to 25 u, melted the middle of the stack at 5000 K, held it at 3200 K for 4.5 ps, cooled it to 1400 K in 9 ps and then to 100 K, and relaxed it. r²SCAN at 500 eV (PAW, Γ point, dipole correction) then relaxed it for up to 12 steps, towards 0.12 eV/Å. Atoms tagged 0 stayed where the potentials put them, and those tagged 2 moved as one body. The undoped stacks' and crystalline oxides' values were calculated beforehand in the DFT code, with the same PAW files. A threshold shift is the vacuum step of a blank, which is the same stack with a layer of HfO₂, less this stack's.", "check_against_measurements": "This method missed its check: for six elements, differences between mean shifts were 0.32 V off, where 0.25 was allowed and predicting no change gives 0.44. That supports a large change's direction, and not its size. The other quantities are unchecked. No measured shift was compared for Ba. Measured with Sr alone, in other stacks: the most negative of five caps of unknown dose (Kirsch et al., Applied Physics Letters, 2008), whose shifts were 0.25 to 0.6 V in size (Sivasubramani et al., VLSI Symposium 2007).", "limits": "There is no silicon channel, gate metal or fixed charge, and the layer was put at the interface by hand. The potentials have no explicit long-range electrostatics. PET-MAD's energies favour large dipoles more than r²SCAN's do, so it probably exaggerates differences between layers. The slab's free faces can set its gap. The melt's height is fixed by an assumed volume for each oxide, which the added thickness mostly repeats.", "note": "This is one small glass. Its step scatters from glass to glass by 0.6 to 1.2 V, depending on the layer, so only the mean of many is a prediction. A state's shares are as the DFT code divides it among the atoms, and another division would give other shares.", "zero_of_the_shifts": "The blank only adds HfO₂ to HfO₂, which should shift nothing, yet its vacuum step lies 0.26 ± 0.05 V from that of the stack with no layer, for an unknown cause. So the zero of these shifts is unsure by about that much, and those from the blank were mostly more negative than the measured ones.", "threshold_shift_of_all_cells_V": {"mean": -1.369, "standard_error": 0.078, "cells": 128, "mean_from_the_stack_with_no_layer": -1.104}, "r2SCAN": {"vacuum_step_hafnia_less_silica_eV": -0.634, "slab_gap_eV": 4.227, "highest_filled_state_shares": {"O": 0.94, "Si": 0.04, "Hf": 0.0, "Ba": 0.01, "Sr": 0.0}, "lowest_empty_state_shares": {"O": 0.51, "Si": 0.06, "Hf": 0.02, "Ba": 0.36, "Sr": 0.06}, "threshold_shift_V": -0.91, "largest_force_left_eV_per_angstrom": 1.067, "dopants": {"Ba": {"effective_coordination_number": 5.32, "oxygen_bond_angstrom": 2.725, "share_of_its_oxygens_on_Si": 0.79, "share_of_its_oxygens_on_Hf": 0.34}, "Sr": {"effective_coordination_number": 5.57, "oxygen_bond_angstrom": 2.496, "share_of_its_oxygens_on_Si": 0.75, "share_of_its_oxygens_on_Hf": 0.25}}, "Si_O_Si_bridges": 39, "oxygens_on_one_Si": 18, "O_O_bonds": 0}, "structure_from_the_learned_potentials": {"cell_angstrom": [10.5, 10.5, 30.0], "elements": "O Si Si Si O O O Si O O O O O O O Si O O Si Si O O Si O O Si O O Si O Si O Si O Si O O O Si O O O O O Si Si O O O Si O O O O Si O O Si O O O O O Si O Si O Si Si Si O O O O O Hf O Hf O O Hf Hf Hf Hf Hf O O O Hf O O O O Hf O Hf O O O O O O O O O O O O O Hf O Hf Hf O Hf Hf O O O O Hf Hf O O O Hf O O Hf O Hf Hf Hf O O O Hf O O O O Hf O O O Ba Sr Ba O Ba O Ba Ba O O O O O Sr Ba", "tags": "1110101001101010110001001000111010000111111011110110101010000101001110101111211111112121212222212212122212221221222111112111222111222211221221211111111111111111", "positions_angstrom": [[1.43, 7.451, 13.815], [6.157, 8.465, 10.59], [9.848, 5.19, 16.846], [6.634, 8.382, 7.731], [3.058, 0.108, 13.491], [3.826, 2.789, 9.046], [8.34, 6.652, 12.757], [9.465, 2.589, 8.499], [0.504, 2.255, 8.035], [0.139, 5.075, 18.309], [9.886, 8.193, 11.18], [0.215, 10.23, 7.992], [5.915, 6.823, 10.678], [9.564, 5.928, 6.311], [4.888, 9.269, 11.016], [0.152, 10.073, 6.357], [0.71, 2.452, 12.4], [5.495, 1.291, 13.56], [8.408, 1.641, 6.062], [4.251, 2.934, 7.506], [5.741, 6.997, 7.733], [5.215, 4.982, 15.59], [5.97, 5.375, 7.654], [7.142, 5.053, 6.59], [7.373, 4.639, 11.455], [5.689, 0.572, 6.324], [8.088, 7.968, 7.188], [10.138, 7.206, 8.622], [10.41, 1.628, 11.192], [1.581, 4.784, 13.626], [6.169, 5.213, 10.602], [8.391, 1.663, 7.697], [3.803, 3.197, 10.621], [6.766, 9.087, 9.173], [2.854, 0.858, 6.37], [1.548, 0.157, 5.698], [4.211, 0.313, 5.654], [1.088, 0.947, 10.241], [0.068, 6.98, 10.217], [4.997, 7.57, 14.544], [4.836, 4.4, 11.031], [8.926, 8.981, 13.626], [2.43, 3.838, 11.2], [4.683, 4.481, 7.207], [1.527, 6.114, 14.637], [4.558, 6.448, 15.616], [2.916, 6.092, 15.504], [9.399, 2.394, 10.117], [3.076, 2.492, 6.445], [10.366, 0.416, 17.0], [1.62, 7.018, 10.425], [6.43, 4.784, 9.09], [9.788, 5.631, 10.826], [9.149, 4.119, 8.102], [8.797, 5.218, 12.07], [2.651, 0.53, 7.98], [9.179, 3.847, 16.338], [9.586, 7.378, 7.088], [9.504, 0.503, 5.663], [8.792, 3.213, 5.663], [6.974, 1.133, 5.473], [4.125, 1.816, 11.423], [6.045, 9.573, 6.818], [3.975, 1.364, 13.072], [5.433, 1.809, 7.361], [8.686, 4.574, 6.608], [9.222, 4.147, 13.131], [8.69, 8.176, 12.283], [1.923, 3.503, 12.711], [1.196, 0.878, 8.614], [7.36, 8.839, 11.611], [10.424, 8.464, 6.191], [8.386, 2.618, 20.875], [4.91, 10.382, 20.607], [1.464, 2.601, 20.879], [8.278, 6.659, 19.103], [10.173, 1.217, 22.711], [3.208, 4.016, 20.407], [4.921, 7.859, 20.771], [4.909, 5.161, 20.614], [4.929, 1.354, 19.004], [10.201, 3.864, 20.403], [10.21, 9.126, 20.365], [6.652, 9.293, 20.376], [6.673, 4.996, 24.1], [1.38, 5.119, 20.618], [4.925, 8.948, 24.464], [4.951, 2.635, 20.774], [4.925, 7.58, 22.994], [3.212, 0.096, 18.746], [3.169, 3.746, 22.514], [6.673, 6.464, 22.705], [10.177, 3.746, 22.517], [10.173, 4.995, 24.103], [3.171, 1.217, 22.709], [8.351, 1.332, 19.097], [4.92, 3.699, 24.465], [1.426, 8.945, 24.466], [10.179, 7.609, 18.974], [10.172, 6.465, 22.71], [6.768, 2.669, 18.887], [1.425, 3.698, 24.477], [1.422, 0.888, 24.527], [8.423, 0.891, 24.525], [6.633, 0.145, 18.799], [8.42, 6.143, 24.524], [6.68, 3.744, 22.517], [4.924, 0.889, 24.518], [3.108, 2.651, 18.922], [4.924, 2.33, 22.993], [6.681, 8.993, 22.511], [1.511, 1.318, 19.187], [1.423, 7.58, 22.991], [1.422, 6.141, 24.524], [8.424, 7.582, 22.992], [1.479, 6.551, 19.226], [8.545, 5.099, 20.355], [3.044, 7.877, 18.912], [10.173, 2.383, 19.09], [1.408, 7.811, 20.875], [10.173, 10.242, 24.097], [3.198, 9.266, 20.386], [1.412, 10.344, 20.615], [6.568, 5.354, 18.753], [3.175, 6.466, 22.709], [6.676, 10.245, 24.096], [10.175, 8.994, 22.51], [8.527, 10.348, 20.465], [6.65, 4.021, 20.402], [8.413, 7.856, 20.85], [1.422, 2.332, 23.0], [8.425, 2.334, 22.998], [3.172, 10.241, 24.096], [8.428, 3.7, 24.475], [10.441, 10.29, 18.549], [0.015, 10.049, 15.684], [3.172, 4.994, 24.101], [6.677, 1.216, 22.706], [4.848, 7.161, 17.059], [4.925, 6.142, 24.527], [8.427, 8.948, 24.467], [4.872, 6.633, 19.055], [3.172, 8.993, 22.509], [3.174, 5.354, 18.746], [6.714, 7.918, 18.874], [3.016, 3.45, 16.408], [6.765, 3.723, 16.736], [3.803, 9.89, 16.092], [9.472, 0.695, 12.059], [6.804, 1.001, 11.357], [8.644, 6.292, 17.089], [9.253, 2.143, 14.463], [3.404, 7.438, 12.044], [0.402, 5.818, 15.766], [8.852, 1.092, 17.068], [1.178, 1.431, 17.078], [3.072, 2.719, 13.585], [4.85, 1.684, 17.028], [0.707, 9.675, 13.416], [7.606, 8.037, 15.472]]}, "structure_after_r2SCAN": {"cell_angstrom": [10.5, 10.5, 30.0], "elements": "O Si Si Si O O O Si O O O O O O O Si O O Si Si O O Si O O Si O O Si O Si O Si O Si O O O Si O O O O O Si Si O O O Si O O O O Si O O Si O O O O O Si O Si O Si Si Si O O O O O Hf O Hf O O Hf Hf Hf Hf Hf O O O Hf O O O O Hf O Hf O O O O O O O O O O O O O Hf O Hf Hf O Hf Hf O O O O Hf Hf O O O Hf O O Hf O Hf Hf Hf O O O Hf O O O O Hf O O O Ba Sr Ba O Ba O Ba Ba O O O O O Sr Ba", "tags": "1110101001101010110001001000111010000111111011110110101010000101001110101111211111112121212222212212122212221221222111112111222111222211221221211111111111111111", "positions_angstrom": [[1.39, 7.38, 13.812], [6.01, 8.461, 10.522], [9.956, 5.174, 16.73], [6.634, 8.382, 7.731], [2.786, -0.059, 13.076], [3.826, 2.789, 9.046], [8.11, 6.686, 12.745], [9.465, 2.589, 8.499], [0.504, 2.255, 8.035], [0.214, 5.151, 18.213], [9.369, 8.322, 11.071], [0.215, 10.23, 7.992], [6.001, 6.777, 10.68], [9.564, 5.928, 6.311], [4.583, 9.064, 10.704], [0.152, 10.073, 6.357], [0.667, 2.796, 12.137], [5.19, 0.983, 13.602], [8.408, 1.641, 6.062], [4.251, 2.934, 7.506], [5.741, 6.997, 7.733], [5.168, 5.004, 14.89], [5.97, 5.375, 7.654], [7.142, 5.053, 6.59], [7.547, 4.58, 11.405], [5.689, 0.572, 6.324], [8.088, 7.968, 7.188], [10.138, 7.206, 8.622], [10.415, 1.712, 11.16], [1.938, 4.839, 13.518], [6.296, 5.179, 10.629], [8.391, 1.663, 7.697], [3.951, 3.16, 10.6], [6.766, 9.087, 9.173], [2.854, 0.858, 6.37], [1.548, 0.157, 5.698], [4.211, 0.313, 5.654], [1.064, 0.957, 10.239], [-0.145, 7.206, 10.274], [4.807, 7.718, 14.356], [5.06, 4.235, 11.097], [8.735, 9.051, 13.65], [2.628, 3.939, 11.105], [4.683, 4.481, 7.207], [1.677, 6.081, 14.615], [4.682, 6.454, 15.292], [3.005, 6.253, 15.567], [9.347, 2.372, 10.098], [3.076, 2.492, 6.445], [10.844, 0.256, 16.68], [1.322, 7.64, 10.713], [6.43, 4.784, 9.09], [9.831, 5.786, 10.948], [9.149, 4.119, 8.102], [8.82, 5.32, 12.157], [2.651, 0.53, 7.98], [9.201, 3.815, 16.436], [9.586, 7.378, 7.088], [9.504, 0.503, 5.663], [8.792, 3.213, 5.663], [6.974, 1.133, 5.473], [4.161, 1.734, 11.341], [6.045, 9.573, 6.818], [3.787, 1.155, 12.876], [5.433, 1.809, 7.361], [8.686, 4.574, 6.608], [9.3, 4.36, 13.291], [8.328, 8.237, 12.351], [2.022, 3.569, 12.552], [1.196, 0.878, 8.614], [6.97, 8.937, 11.762], [10.424, 8.464, 6.191], [8.754, 2.67, 20.512], [5.312, 10.463, 20.244], [1.816, 2.672, 20.537], [8.697, 6.696, 18.888], [10.561, 1.295, 22.37], [3.558, 4.067, 20.074], [5.311, 7.941, 20.44], [5.255, 5.227, 20.304], [5.294, 1.474, 18.594], [10.542, 3.905, 20.057], [10.624, 9.213, 20.031], [7.043, 9.394, 20.017], [7.061, 5.074, 23.758], [1.739, 5.188, 20.292], [5.312, 9.026, 24.122], [5.325, 2.707, 20.42], [5.312, 7.658, 22.652], [3.603, 0.163, 18.371], [3.556, 3.824, 22.172], [7.06, 6.542, 22.364], [10.564, 3.823, 22.175], [10.56, 5.072, 23.761], [3.558, 1.294, 22.367], [8.67, 1.452, 18.643], [5.308, 3.777, 24.123], [1.813, 9.023, 24.124], [10.564, 7.675, 18.67], [10.56, 6.542, 22.368], [7.135, 2.786, 18.509], [1.812, 3.776, 24.135], [1.81, 0.965, 24.185], [8.81, 0.969, 24.184], [6.974, 0.204, 18.353], [8.807, 6.221, 24.182], [7.068, 3.821, 22.175], [5.312, 0.967, 24.177], [3.443, 2.71, 18.588], [5.311, 2.408, 22.651], [7.068, 9.071, 22.169], [1.894, 1.36, 18.861], [1.81, 7.657, 22.649], [1.809, 6.219, 24.182], [8.811, 7.66, 22.65], [1.847, 6.615, 18.913], [8.89, 5.172, 20.198], [3.463, 7.933, 18.533], [10.546, 2.373, 18.74], [1.835, 7.892, 20.515], [10.56, 10.32, 23.755], [3.613, 9.347, 20.029], [1.839, 10.436, 20.33], [6.981, 5.447, 18.544], [3.562, 6.543, 22.368], [7.063, 10.323, 23.754], [10.563, 9.072, 22.168], [8.936, 10.435, 19.966], [7.027, 4.068, 20.091], [8.8, 7.966, 20.528], [1.81, 2.41, 22.658], [8.812, 2.412, 22.656], [3.56, 10.319, 23.754], [8.816, 3.777, 24.133], [11.08, 10.205, 18.204], [0.626, 9.869, 15.403], [3.559, 5.072, 23.759], [7.064, 1.294, 22.364], [5.425, 6.838, 16.715], [5.312, 6.22, 24.185], [8.814, 9.026, 24.125], [5.238, 6.663, 18.788], [3.56, 9.071, 22.167], [3.531, 5.403, 18.444], [7.118, 7.998, 18.551], [3.306, 3.435, 16.043], [6.818, 4.109, 16.386], [3.42, 9.72, 15.649], [9.571, 0.834, 12.175], [6.907, 1.07, 11.755], [8.915, 6.423, 16.795], [9.956, 2.364, 14.556], [3.408, 7.256, 11.953], [0.628, 5.385, 15.635], [9.282, 0.795, 16.739], [1.494, 1.452, 16.675], [2.931, 2.516, 13.423], [5.275, 2.048, 16.72], [0.582, 9.418, 12.928], [7.531, 8.59, 15.839]]}, "run_times": ["melt and quench of 2 cells with the learned potential PET-MAD, 64 runs (160 atoms): 3,698 to 8,943 s each on 4 vCPUs (AMD EPYC, Intel Xeon).", "r²SCAN relaxation, 128 runs (160 atoms): 133 to 767 s each on 16 vCPUs (AMD EPYC, Intel Xeon).", "HSE06 single point, 4 runs (160 atoms): 456 to 1,087 s each on 16 vCPUs (AMD EPYC, Intel Xeon)."]}